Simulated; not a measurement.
{"formula": "ScNi2Al5", "space_group": "Immm", "property": "Bader charges", "method": {"name": "r²SCAN, with Bader's analysis of the density", "program": "our DFT code", "known_error": "In our tests on over 100 crystals, our DFT code's and VASP's mean charges of an element differed by 0.01 e in the median, and by about 0.3 e at most, in perchlorates, where our DFT code's match a calculation with all the electrons."}, "notes": ["Sites are numbered by element in the order of the structure's list, and are given only where an element's atoms differ by 0.05 e or more.", "A Bader charge is not an oxidation state: in a salt it's usually smaller, and in an alloy it also counts how the atoms share the space.", "Our own script averages the atoms' charges, and gives any maximum of the density on a bond between two like atoms of a non-metal or metalloid to those atoms.", "Electrons between the atoms, as in an electride, count as an atom's unless the density has a maximum there."], "caution": "The crystal's structure or ground state is in some doubt; see the notes after the results.", "values": {"mean_charges_e": {"Sc": 1.6, "Ni": -3.91, "Al": 1.24}, "charges_of_unlike_sites_e": {"Al1": 1.29, "Al2": 1.23}, "mean_basin_volumes_Å3": {"Sc": 12.8, "Ni": 29.6, "Al": 10.4}}, "structure": {"cell": {"a": 3.801, "b": 7.126, "c": 9.151}, "sites": [["Sc", "2a", 0, 0, 0], ["Ni", "4j", 0.5, 0, 0.2473], ["Al", "2d", 0.5, 0, 0.5], ["Al", "8l", 0, 0.189, 0.3428]], "relaxed_in": "r²SCAN", "starting_structure": "a calculated one from the Alexandria database"}, "ground_state": {"method": "r²SCAN", "program": "our DFT code", "energy_above_hull_meV_per_atom": 92, "magnetic_order": "none"}, "notes_on_the_results": {"notes": ["The remaining notes are on the crystal's structure and ground state.", "Another structure of this formula, one from Alexandria in space group I4/mmm, lies 60 meV per atom below the crystal."]}, "run_times": {"this_property": ["Our DFT code, r²SCAN single point with Bader charges (8 atoms, 864 k-points): 57 s on 4 vCPUs (Intel Xeon)."]}}